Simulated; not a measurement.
{"fragment": "N", "formula": "N", "face": "NiSi(111)", "about": "Part of a network of reactions for the thermal atomic layer deposition of NiSi on itself. The slab was cut from the crystal at rev-vdW-DF2's lattice (a = 5.156, b = 3.364, c = 5.600 Å), and is 8.2 Å thick, with its lowest 57% of atoms held and Ni and Si outermost. In rev-vdW-DF2 it had the lowest surface energy, by only 1 to 3%, of 39 endings of 9 low-index faces that aren't polar, each in its smallest cell, at chemical potentials midway between those of the film's equilibria with its two neighbouring solids. In rev-vdW-DF2's tests of this slab with Cl, CO and an adatom, a finer k-mesh than the energies' moved an energy of adsorption by up to 0.01 eV (0.8%), a wider cell (where the site was the same) by 0.009 eV (0.7%), and more held layers by 0.03 eV (2.3%), where the percentages are of those energies' mean size.", "method": "Plane-wave PAW DFT. rev-vdW-DF2 made the structures and vibrations, from starts that learned potentials proposed, and r²SCAN+rVV10, optB88-vdW and RPBE are single points on those structures. optB88-vdW is close kin to rev-vdW-DF2, so their agreement shows little, and RPBE has no dispersion, so it binds large fragments too weakly. A star marks what is adsorbed. Each fragment is alone in its cell on a clean face, where a film that grows is crowded and rough. Energies are electronic, with no zero-point energy unless they say so. The slab is Ni42Si48, with its lowest 51 atoms held, in a cell of 1.16 nm² by 22.5 Å, with a dipole correction. Its k-mesh is 2×2 shifted for structures and 3×3 shifted for energies, which are extrapolated from a Gaussian smearing of 0.2 eV. Each energy had a search for lower electronic states. rev-vdW-DF2's also tested for a magnet, and the other methods have spin only where it found one. Free molecules and solids were relaxed in rev-vdW-DF2 too, in cells and meshes of their own, and each method has one cutoff for them and the slab. Atoms count as bonded within 1.22 times the sum of their covalent radii plus 0.1 Å, and hollows of different stacking aren't told apart. Wavenumbers are with the slab held still, so by the reduced mass the stretch of a bond to one of its atoms is too low, by up to about half where that atom is much the lighter.", "search": "The learned potential PET-MAD relaxed 32 starts, which were made by docking it at random sites. Another learned potential relaxed 48 more starts. DFT relaxed 3 of the proposed structures.", "known_errors": ["Against 9 binding energies of H, O and small molecules on Ru, Rh and Ir, derived from measurements, the mean absolute error was 0.33 eV (29% of the mean size) in rev-vdW-DF2, 0.49 (43%) in r²SCAN+rVV10, 0.33 (29%) in optB88-vdW and 0.29 (25%) in RPBE. In rev-vdW-DF2, all of them were too strong. RPBE's error is mostly that of NH₃ and two alkanes, which it binds too weakly or not at all. In rev-vdW-DF2, 7 differences between them of over 0.2 eV (0.61 on average) were 25% off, and 100% had the right sign. So rev-vdW-DF2 missed our pass mark (0.2 eV and 25%, with differences under 50% off and 85% right in sign). Trends between faces are barely tested. No measured case had a halogen, a precursor or a large ligand, or was on Mo or a compound.", "A random 75 early fragments were searched again, about three times as hard and from another seed. In rev-vdW-DF2 that found a state over 0.1 eV lower (3% of a mean formation energy) in 6 of them, by at most 0.8 eV. The larger ones among them had had about 50 to 65 starts on PET-MAD, where later ones have 112."], "formation_energy_eV": {"reaction": "NH3(g) → N* + 1.5 H2(g)", "rev-vdW-DF2": 0.13, "r²SCAN+rVV10": 0.15, "optB88-vdW": 0.03, "RPBE": 0.52, "range": "0.49 eV, 236% of their mean size (0.12 eV without RPBE)", "signs": "too near zero to tell"}, "in_rev-vdW-DF2": {"bonded": "N to 3 Si", "bonds_to_the_slab_Å": {"N1–Si(s)": [1.78, 1.82, 1.85]}, "bader_charge_e": -2.14, "work_function_eV": {"clean": 4.92, "with_it": 4.99}, "largest_move_of_a_slab_atom_Å": 0.36, "wavenumbers_cm-1": "446 505 585", "poses_and_their_eV_above_it_on_the_structures_mesh": [["N to 3 Si", 0.0], ["N to 1 Ni and 3 Si", 0.25], ["N to 1 Ni and 2 Si", 0.37]], "structure_Å": "N1 0.00 0.00 0.50; Si(s) -1.22 -1.05 -0.41; Si(s) -0.19 1.65 -0.24; Si(s) 1.55 -0.44 -0.26"}, "run_times": ["a search for a fragment's poses with the learned potential PET-MAD (91 atoms): 68 s on 16 vCPUs (AMD EPYC).", "relaxations with a learned potential, and not DFT (91 atoms): 4 s on one shared H100.", "rev-vdW-DF2 relaxation of a slab, 4 runs (90 to 91 atoms): 40 to 85 s each on 16 vCPUs (AMD EPYC).", "rev-vdW-DF2 single point on a slab, with a search for lower electronic states, 3 runs (90 to 91 atoms): 17 to 345 s each on 16 vCPUs (AMD EPYC).", "r²SCAN+rVV10 single point on a slab, with a search for lower electronic states, 2 runs (90 to 91 atoms): 106 to 236 s each on 16 vCPUs (AMD EPYC).", "optB88-vdW single point on a slab, with a search for lower electronic states, 2 runs (90 to 91 atoms): 37 to 55 s each on 16 vCPUs (AMD EPYC).", "RPBE single point on a slab, with a search for lower electronic states, 2 runs (90 to 91 atoms): 27 to 53 s each on 16 vCPUs (AMD EPYC).", "rev-vdW-DF2 force constants of an adsorbate by finite differences in the DFT code (91 atoms): 122 s on 16 vCPUs (AMD EPYC)."]}